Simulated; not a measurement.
{"formula": "Sr2MgPd4Sb3", "space_group": "P-4m2", "property": "relaxed structure and formation energy", "method": {"name": "r²SCAN", "program": "dft", "known_error": "On compounds other than oxides and halides in our tests, it missed measured formation enthalpies by 0.06 eV per atom and volumes by 1.6% on average. Its competing phases and elements may have used any of our builds. Put on one zero, their energies agreed within 0.13 meV per atom in nine of ten, but about one magnetic run in fifty ended in another state."}, "notes": ["A learned potential took the relaxation's first steps, and DFT finished it. No distortion of lower symmetry was looked for, except any that an order of spins or orbitals brings, so the crystal may be unstable against one.", "The values with spin–orbit coupling rest on a further run, with no atom moved. All the others leave it out.", "The hull is built from a list of measured and predicted phases of these elements, in the same method. Most of those were relaxed by a learned potential and then loosely by DFT, which in a few left the potential's cell as it was.", "In our tests the cohesive energies of 22 transition metals missed by 0.4 eV per atom on average, and a compound carries its elements' errors in proportion.", "The states at the Fermi level are averaged over about 0.1 eV.", "A label such as Pd1 counts that element's sites, in the structure's order.", "Our list of phases has no other structure of this formula, so none was compared."], "values": {"formation_energy_eV_per_atom": -0.861, "energy_above_hull_meV_per_atom": 2, "cohesive_energy_eV_per_atom": 3.79, "band_gap_eV": 0.0, "states_at_fermi_level_per_eV_per_atom": 0.42, "unenhanced_sommerfeld_coefficient_mJ_per_K2_per_mol_of_atoms": 0.99, "density_g_per_cm3": 7.21, "volume_Å3_per_atom": 22.82, "magnetic_order": "none", "formation_energy_with_spin_orbit_eV_per_atom": -0.856, "band_gap_with_spin_orbit_eV": 0.0, "states_at_fermi_level_with_spin_orbit_per_eV_per_atom": 0.42, "dimensions_of_bonding": 3, "is_polar": false, "nearest_neighbours_Å": {"Pd–Sb": 2.63, "Mg–Pd": 2.68, "Sr–Sb": 3.46}, "neighbours": {"Sr": "6 Sb (4 at 3.46 and 2 at 3.64 Å), 8 Pd (4 at 3.47 and 4 at 3.55 Å) and 2 Mg at 3.64 Å [1 more Sb at 4.01 Å]", "Mg": "4 Pd at 2.68 Å, 4 Sb at 3.24 Å and 4 Sr at 3.64 Å [distorted cuboctahedron]", "Pd1 and Pd2": "4 Sb at 2.69 Å, 4 Pd at 3.24 Å and 4 Sr at 3.47 Å", "Pd3": "3 Sb (1 at 2.63 and 2 at 2.68 Å), 2 Mg at 2.68 Å and 4 Sr at 3.55 Å", "Sb1": "4 Pd at 2.68 Å, 4 Mg at 3.24 Å and 4 Sr at 3.64 Å [distorted cuboctahedron]", "Sb2": "5 Pd (1 at 2.63 and 4 at 2.69 Å) and 4 Sr at 3.46 Å [1 more Sr at 4.01 Å]"}, "lowest_mixture_of_other_formulas": [{"formula": "SrPdSb", "space_group": "P-6m2", "share_of_atoms": 0.375, "formation_energy_eV_per_atom": -1.013, "structure_is_by_analogy": true}, {"formula": "Sr3Pd4Sb4", "space_group": "Immm", "share_of_atoms": 0.275, "formation_energy_eV_per_atom": -0.929, "structure_is_from": "Alexandria"}, {"formula": "Mg2Pd5Sb", "space_group": "Pbam", "share_of_atoms": 0.2, "formation_energy_eV_per_atom": -0.639, "structure_is_from": "Alexandria"}, {"formula": "MgPdSb", "space_group": "F-43m", "share_of_atoms": 0.15, "formation_energy_eV_per_atom": -0.668, "structure_is_from": "the Materials Project"}], "energy_above_that_mixture_meV_per_atom": 2}, "structure": {"cell": {"a": 4.585, "c": 10.857}, "sites": [["Sr", "2g", 0, 0.5, 0.2604], ["Mg", "1a", 0, 0, 0], ["Pd", "1c", 0.5, 0.5, 0.5], ["Pd", "1d", 0, 0, 0.5], ["Pd", "2g", 0, 0.5, 0.872], ["Sb", "1b", 0.5, 0.5, 0], ["Sb", "2g", 0, 0.5, 0.6295]], "relaxed_in": "r²SCAN", "before_relaxation": {"source": "a calculated one from the Alexandria database", "space_group": "P-4m2", "cell": {"a": 4.628, "c": 10.854}, "sites": [["Sr", "2g", 0, 0.5, 0.2608], ["Mg", "1a", 0, 0, 0], ["Pd", "1c", 0.5, 0.5, 0.5], ["Pd", "1d", 0, 0, 0.5], ["Pd", "2g", 0, 0.5, 0.873], ["Sb", "1b", 0.5, 0.5, 0], ["Sb", "2g", 0, 0.5, 0.6296]]}}, "notes_on_the_results": {"notes": ["The formation energy is relative to fcc Sr (ferromagnetic in r²SCAN, unlike the real metal; the moments lower that metal by about 8 meV per Sr atom), hcp Mg, fcc Pd (ferromagnetic in r²SCAN, unlike the real metal; the moments lower that metal by about 10 meV per Pd atom) and rhombohedral Sb.", "The relaxed crystal is itself among the listed phases, one from Alexandria.", "No lower state came from starting with parallel or opposed spins."]}, "run_times": {"relaxation_and_ground_state": ["The learned potential PET-MAD, first guess at the structure, which DFT may not use (10 atoms): 13 s on 4 vCPUs (AMD EPYC).", "r²SCAN single point, 7 runs (10 atoms): from 15 s (144 k-points, light settings) to 27 s (384 k-points) on 4 vCPUs (AMD EPYC), summing to 2.7 min.", "r²SCAN single point, 3 runs (20 atoms, 72 k-points, spin-polarised, light settings): 16 to 30 s each on 16 vCPUs (AMD EPYC), summing to 69 s.", "r²SCAN relaxation (10 atoms, 192 k-points, 5 steps): 13 s on 16 vCPUs (AMD EPYC).", "r²SCAN single point with band energies (10 atoms, 196 k-points, bands at 121 k-points): 17 s on 16 vCPUs (AMD EPYC).", "r²SCAN single point with density of states (10 atoms, 147 k-points, 1,176-point k-mesh for the density of states): 15 s on 16 vCPUs (AMD EPYC).", "r²SCAN+SOC single point with density of states (10 atoms, 147 k-points, 1,176-point k-mesh for the density of states): 57 s on 16 vCPUs (AMD EPYC).", "Together these used 57 vCPU-minutes."]}}